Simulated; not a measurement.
{"formula": "Mg6CoVO8", "space_group": "P4/mmm", "property": "magnetic ground state among collinear orders", "method": {"name": "r²SCAN+U (U = 2.3 eV on Co and 1 eV on V)", "program": "dft", "known_error": "On oxides and halides with a U in our tests, it told rightly whether a magnet has a net moment or is an antiferromagnet in 158 of 184, missed measured ordered moments by 0.3 μB on average, and gave an order to 10 of 11 that really have none. Its competing phases and elements may have used any of our builds. Put on one zero, their energies agreed within 0.13 meV per atom in nine of ten, but about one magnetic run in fifty ended in another state."}, "notes": ["The moments are spins alone, and a site's is that within a sphere whose radius is about 0.4 of its atom's shortest bond.", "In our tests on oxides, the gap in r²SCAN with a U missed measured ones by 0.5 eV on average, and was about as often too wide as too narrow."], "caution": "Some of these results are doubtful; see the notes after them.", "values": {"magnetic_order": "antiferromagnetic", "kind_of_order_is_decided_in_this_method": true, "net_moment_μB_per_formula_unit": 0.0, "site_moments_μB": {"Co": [2.56, -2.56], "V": [2.18, -2.18]}, "list_of_orders": [{"order": "the ground state's order (spins opposed in all of the Co–V pairs at 4.23 Å, all of the Co–Co pairs at 4.24 Å and all of the V–V pairs at 4.24 Å)", "energy_meV_per_magnetic_atom": -71}, {"order": "spins opposed in half of the Co–V pairs at 4.23 Å, all of the Co–Co pairs at 4.24 Å and all of the V–V pairs at 4.24 Å", "energy_meV_per_magnetic_atom": -71}, {"order": "spins opposed in none of the Co–V pairs at 4.23 Å, all of the Co–Co pairs at 4.24 Å and all of the V–V pairs at 4.24 Å", "energy_meV_per_magnetic_atom": -70}, {"order": "Co opposed to V (spins opposed in all of the Co–V pairs at 4.23 Å, none of the Co–Co pairs at 4.24 Å and none of the V–V pairs at 4.24 Å)", "energy_meV_per_magnetic_atom": -2.2}, {"order": "parallel spins", "energy_meV_per_magnetic_atom": 0}]}, "structure": {"cell": {"a": 4.235, "c": 8.453}, "sites": [["Mg", "1a", 0, 0, 0], ["Mg", "1b", 0, 0, 0.5], ["Mg", "4i", 0, 0.5, 0.2484], ["Co", "1c", 0.5, 0.5, 0], ["V", "1d", 0.5, 0.5, 0.5], ["O", "2e", 0, 0.5, 0.5], ["O", "2f", 0, 0.5, 0], ["O", "2g", 0, 0, 0.25], ["O", "2h", 0.5, 0.5, 0.2478]], "relaxed_in": "r²SCAN+U (U = 2.3 eV on Co and 1 eV on V)", "starting_structure": "a calculated one from the Materials Project"}, "ground_state": {"method": "r²SCAN+U", "program": "dft", "energy_above_hull_meV_per_atom": 71}, "notes_on_the_results": {"notes": ["By their coarse meshes of k-points, the list's energies can be several meV off.", "The lowest calculated mixture of competing phases rests on the fitted energy of Co, with which that metal's compounds are usually off by 0.1 eV for each of its atoms, and seldom by over 0.3. Alloys and other metal-rich compounds of Co are left out in r²SCAN+U, and one of them might lower the mixture.", "Spins are opposed in all of the Co–V pairs at 4.23 Å and in all of the Co–Co pairs at 4.23 Å. The spins form alternating (112) layers, 2.4 Å apart. The pairs that O bridges at over 140° are Co–O–V at 4.23 Å (180°), all opposed; Co–O–Co at 4.23 Å (180°), all opposed; and V–O–V at 4.23 Å (180°), all opposed.", "This is the lowest state found from 12 collinear starts. The list's distances and energies, per Co or V atom, are from rougher runs with fewer k-points, on the structure relaxed from parallel spins. With the two compared states relaxed and with the full k-points, this state lies 72 meV per Co or V atom below parallel spins. The list leaves out further states, from −53 up.", "The electrons with a U may settle in several states, and this is the lowest that a search found in this cell. The orbitals with a U have less symmetry than the starting structure, and the atoms were free to follow. A run that starts from free atoms' orbitals, with high parallel spins, ends instead in a metal. That lies 7 meV per atom above the lowest state that a search of the orbitals finds, with both on a starting guess that a learned potential had relaxed and DFT hadn't."]}}